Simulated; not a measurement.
{"material": "amorphous Hf₅₄Si₂₄La₁₁Ti₁₁ oxide", "nominal_atomic_percent": {"Hf": 18.34, "La": 3.74, "O": 66.04, "Si": 8.15, "Ti": 3.74}, "how_its_cells_were_made": "The learned potential PET-MAD-S 1.6 cooled 6 melts of about 100 atoms (starting temperature 4100 to 4400 K) at 89 to 98 K/ps, with its pressure corrected to DFT's, to 45% of their starting temperature, and then to 300 K in a few ps. VASP, in r²SCAN+rVV10 without spin, then relaxed each glass's atoms and volume at 0 K. Springs kept the hot anions from pairing. So fast a quench leaves more disorder than a real glass has, and the composition may really crystallise or unmix.", "cell": "Number 3 of 6. One cell's values scatter about the glass's.", "atoms_in_the_cell": {"Hf": 18, "La": 4, "O": 66, "Si": 8, "Ti": 4}, "structure": {"method": "A learned potential's quench, last relaxed in r²SCAN+rVV10 by our DFT code.", "cubic_cell_side_angstrom": 10.922, "positions_angstrom": {"Hf": [[9.16, 0.48, 8.51], [2.23, 6.42, 0.31], [5.81, 5.97, 1.41], [9.9, 8.44, 10.11], [6.29, 6.04, 6.47], [4.52, 2.98, 5.88], [5.01, 3.62, 9.01], [3.93, 8.69, 2.44], [0.11, 3.37, 7.76], [7.77, 8.85, 1.82], [3.61, 5.35, 3.7], [7.73, 3.21, 7.33], [0.15, 4.56, 4.6], [9.67, 5.52, 1.42], [10.19, 1.47, 5.42], [8.28, 5.68, 9.1], [0.64, 8.66, 2.24], [5.72, 1.12, 1.67]], "La": [[7.6, 3.89, 3.6], [2.56, 1.16, 3.62], [5.45, 10.59, 6.81], [2.4, 9.01, 8.75]], "O": [[0.88, 7.97, 10.1], [5.76, 2.27, 7.66], [3.74, 7.28, 10.08], [6.95, 4.04, 9.08], [7.2, 10.69, 8.54], [4.94, 4.33, 0.17], [9.45, 4.01, 8.56], [3.57, 2.54, 10.2], [9.16, 6.65, 10.68], [8.51, 1.83, 9.78], [1.16, 4.72, 6.68], [9.11, 4.09, 0.18], [2.4, 8.45, 1.19], [7.36, 2.44, 1.25], [1.59, 1.13, 0.26], [7.31, 10.68, 2.44], [6.42, 3.83, 5.75], [4.3, 5.57, 5.68], [2.78, 7.07, 7.35], [10.42, 10.66, 10.27], [7.79, 5.85, 2.03], [1.24, 2.69, 9.19], [9.75, 8.7, 1.24], [0.52, 6.58, 1.49], [8.86, 8.14, 6.05], [0.43, 10.67, 1.98], [5.39, 8.0, 6.53], [0.55, 8.53, 6.81], [2.34, 9.53, 3.55], [2.04, 5.36, 9.38], [7.69, 9.16, 10.62], [6.83, 10.43, 5.09], [9.58, 9.42, 8.24], [9.71, 6.05, 4.68], [2.77, 0.37, 8.87], [3.51, 3.55, 7.54], [6.25, 1.72, 3.64], [9.96, 1.75, 1.0], [3.8, 6.43, 1.8], [0.67, 0.02, 5.12], [7.15, 6.48, 4.77], [9.71, 3.41, 5.96], [2.43, 4.39, 1.06], [5.49, 4.74, 2.94], [8.01, 5.21, 7.04], [4.06, 2.31, 1.77], [3.44, 3.39, 4.28], [8.38, 1.34, 6.82], [0.7, 2.55, 4.48], [3.05, 9.31, 6.17], [4.05, 1.12, 5.56], [9.94, 4.2, 2.9], [5.31, 9.13, 9.2], [4.82, 5.54, 8.29], [5.9, 8.03, 1.83], [1.69, 5.57, 3.95], [4.49, 10.61, 2.41], [0.21, 8.3, 4.12], [6.51, 6.36, 10.47], [3.94, 7.49, 4.06], [5.91, 0.21, 10.84], [9.8, 7.0, 8.32], [10.75, 1.34, 7.44], [8.74, 1.25, 4.08], [6.97, 7.05, 8.18], [8.5, 8.23, 3.49]], "Si": [[0.09, 0.57, 0.64], [8.69, 2.52, 0.32], [9.95, 8.17, 7.22], [3.66, 3.45, 0.71], [8.61, 7.22, 4.72], [7.31, 0.5, 3.95], [2.24, 1.59, 9.76], [6.53, 10.03, 9.85]], "Ti": [[1.28, 9.29, 5.17], [2.65, 5.29, 7.74], [3.8, 7.65, 5.9], [5.42, 7.16, 9.28]]}}, "density": {"method": "The volume that VASP's r²SCAN+rVV10 gave after the learned potential's quench.", "known_error": "It was 4% from the measured density (root mean square) in 45 oxide glasses and dense films.", "g_per_cm3": 6.68}, "thermal_conductivity": {"method": "Calculated by the harmonic theory of Allen and Feldman, in r²SCAN+rVV10 without spin, by our plane-wave PAW DFT code. That relaxed the cell's atoms again at its volume, to 0.003 eV/Å, and found its force constants by perturbation theory, at 500 eV and Γ. They were interpolated to 4×4×4 wavevectors, with the long-ranged forces of the Born charges. A mode's diffusivity sums its couplings to the others by the heat flux, and we gave that sum's delta function a Gaussian's standard deviation of 1.2 meV, which is four spacings of the lower half of the modes. The modes have Bose–Einstein statistics, and the structure is frozen at every temperature. Anharmonicity, the long free paths of sound waves, any electrons' heat and a film's interfaces are left out.", "known_error": "It usually reads low, and it failed its check on films. For about 55 bulk oxide glasses at room temperature, it gave a median 0.8 of the measured value, and 0.65 to 1.1 for eight in ten. About a quarter of those were measured as diffusivities, which we multiplied by our own heat capacities. For 19 oxide and nitride films the median was 0.8 too, but that range was 0.5 to 1.6, and it predicted the changes between one laboratory's films no better than assuming none. In–Zn and In–Ga–Zn oxides read 0.45 to 0.75, and no oxide of Hf or Zr could be checked. Other temperatures are nearly unchecked, and the cold values can be much lower still, as Si₃N₄'s was at 100 K.", "at_300_k_w_per_m_k": 0.692, "along_x_y_and_z_at_300_k_w_per_m_k": [0.727, 0.667, 0.682], "by_temperature_w_per_m_k": {"100 K": 0.364, "150 K": 0.486, "200 K": 0.577, "250 K": 0.643, "300 K": 0.692, "400 K": 0.755, "500 K": 0.791, "600 K": 0.813}}, "dielectric_response": {"method": "Perturbation theory in r²SCAN+rVV10 by our DFT code, on a shifted 2×2×2 mesh, with the ions' part from the harmonic modes at Γ. One soft mode can dominate that part in a cell.", "known_error": "These weren't themselves checked against measurements. In 356 oxide cells both constants were a median 2% above those of a method in VASP, whose static constant erred by about 25% against measured oxides. That one was 1.6 to 1.8 times too high for five of nine films with much La or Zr, and only 0.4 to 0.6 of the four highest measured constants, those of Nb₂O₅, SrTa₂O₆, LaLuO₃ and a bismuth borate.", "electronic_dielectric_constant": 3.82, "static_dielectric_constant": 15.3, "mean_born_charges_e": {"Hf": 4.79, "La": 4.23, "O": -2.26, "Si": 3.59, "Ti": 4.3}}, "run_times": ["r²SCAN+rVV10 relaxation, perturbation theory with a field and Allen–Feldman sums in our DFT code (100 atoms): 874 s on 16 vCPUs (AMD EPYC)."]}